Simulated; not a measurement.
{"formula": "Bi3InSe6", "space_group": "Cmc2_1", "property": "band gap", "method": {"name": "HSE06, without phonons or spin–orbit coupling, but for the values that name the coupling", "program": "dft", "known_error": "In our tests on 56 compounds of Tl, Pb or Bi, HSE06 without spin–orbit coupling missed the measured gap by 0.5 eV on average, and was usually too wide."}, "notes": ["HSE06's band edges were sought on its k-mesh, at points where the ground state's bands lie at or near their edges, and where its own levels pointed to a narrower gap. So a place that symmetry doesn't fix is usually taken from those bands, and is only rough.", "The change that spin–orbit coupling makes to the gap is from HSE06 made self-consistent with it.", "HSE06's band edges weren't searched for again with the coupling, so its gap with that may really be narrower.", "In our tests on 16 gaps under 4 eV, HSE06 with the coupling was 0.2 eV narrower than measured on average, and it can be 1 eV narrower in an ionic crystal.", "Coordinates of k are in the reciprocal axes of the conventional cell."], "caution": "The crystal's structure or ground state is in some doubt; see the notes after the results.", "values": {"band_gap_eV": 1.52, "gap_type": "indirect", "valence_top_at": "near k = (0, 0.67, 0)", "conduction_bottom_at": "Γ", "least_direct_gap_eV": 1.57, "least_direct_gap_at": "Γ", "band_gap_with_spin_orbit_eV": 1.07, "least_direct_gap_with_spin_orbit_eV": 1.13}, "measured": ["Measured on Bi1.5In0.5Se3 (alloy, R-3m): band gap 0.6 eV (film, optical)."], "structure": {"cell": {"a": 11.509, "b": 14.255, "c": 6.956}, "sites": [["Bi", "4a", 0, 0.0972, 0], ["Bi", "8b", 0.1865, 0.3999, 0.098], ["In", "4a", 0, 0.3011, 0.6267], ["Se", "4a", 0, 0.2769, 0.2638], ["Se", "4a", 0, 0.4642, 0.793], ["Se", "8b", 0.1627, 0.0338, 0.2977], ["Se", "8b", 0.1721, 0.2281, 0.8206]], "relaxed_in": "r²SCAN+rVV10", "starting_structure": "a calculated one from the Alexandria database"}, "ground_state": {"method": "r²SCAN+rVV10", "program": "dft", "energy_above_hull_meV_per_atom": 68, "band_gap_eV": 1.24, "band_gap_with_spin_orbit_eV": 0.86, "magnetic_order": "none"}, "notes_on_the_results": {"notes": ["At their nearest, the two edges' k-points lie 0.29 Å⁻¹ apart.", "The remaining notes are on the crystal's structure and ground state.", "Another structure of this formula, one from the Materials Project in space group R3m, lies 64 meV per atom below the crystal.", "The ground state's band edges weren't searched for again with spin–orbit coupling, so its gap with that may be too wide."]}, "run_times": {"this_property": ["HSE06 single point with band energies (20 atoms, 36 k-points, bands at 8 k-points): 74 s on 32 vCPUs (AMD EPYC).", "HSE06 single point with band energies (20 atoms, 8 k-points, bands at 1 k-point): 31 s on 16 vCPUs (AMD EPYC).", "HSE06+SOC single point with band energies (20 atoms, 8 k-points, bands at 1 k-point): 2.3 min on 32 vCPUs (AMD EPYC).", "Together these used 2.0 vCPU-hours."]}}